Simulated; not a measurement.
{"formula": "BaIrSn2", "space_group": "Cmcm", "property": "Mössbauer parameters", "of": {"nucleus": "119Sn"}, "method": {"name": "r²SCAN", "program": "dft", "known_error": "In our tests its isomer shifts missed 27 measured ones by 0.12 mm/s on average, and its splittings were typically a quarter off, and too large for tin(II)."}, "notes": ["The parameters are for atoms at rest. Velocities are for the γ ray of 23.87 keV. The splitting has the sign of eQVzz, for the excited level's tabulated quadrupole moment Q of −132 mb (Stone, IAEA, INDC(NDS)-0833, 2021).", "The isomer shift is against CaSnO₃ or SnO₂, from the density at the nucleus by a straight line that is fitted to the measured shifts of 27 sites. How well it ranks similar crystals hasn't been tested.", "Spin–orbit coupling is left out, which can move the gradients at and beside Ir and Sn. In our tests it moved some heavy elements' by next to nothing, and Bi's in Bi₂Se₃ by over half."], "values": {"sites": {"Sn": {"isomer_shift_mm_per_s": 1.89, "quadrupole_splitting_mm_per_s": -0.79, "Vzz_1e21_V_per_m2": 9.18, "asymmetry": 0.46, "Vzz_axis": "at 53° to its shortest bond (to Ir)"}}}, "structure": {"cell": {"a": 4.391, "b": 12.666, "c": 7.71}, "sites": [["Ba", "4c", 0, 0.0528, 0.25], ["Ir", "4c", 0, 0.7823, 0.25], ["Sn", "8f", 0, 0.3328, 0.0516]], "relaxed_in": "r²SCAN", "starting_structure": "a calculated one from the Alexandria database"}, "ground_state": {"method": "r²SCAN", "program": "dft", "energy_above_hull_meV_per_atom": 0, "magnetic_order": "none"}, "notes_on_the_results": {"notes": ["By Löwdin's projections, Sn's valence shell holds 1.38 s and 2.67 p electrons, of which the p orbital along the axis of Vzz holds 0.85 electrons, and the two across it 0.91 each on average. These counts move charge from anions to cations, so they compare only between sites with like neighbours, and to about 0.03 electron. In our tests an imbalance of under 0.2 electron followed the gradient poorly. In a few test crystals an s electron was worth about +3.6 mm/s of shift, and a p electron −0.4."]}, "run_times": {"this_property": ["r²SCAN single point with electric field gradients, 2 runs (8 atoms): 13 s (900 k-points) and 24 s (1,920 k-points) on 16 vCPUs (AMD EPYC).", "r²SCAN single point (8 atoms, 432 k-points): 31 s on 4 vCPUs (AMD EPYC).", "Together these used 12 vCPU-minutes."]}}